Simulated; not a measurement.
{"formula": "Y3NiPt2In3", "space_group": "P-62m", "property": "electric field gradients and quadrupole couplings", "method": {"name": "r²SCAN", "program": "our DFT code", "known_error": "These runs use's own PAW data, which differ from the ground state's."}, "notes": ["The gradients are for atoms at rest. Vzz is the tensor's principal value of largest size. A coupling is the size of eQVzz/h, for the isotope's tabulated quadrupole moment Q (Stone, IAEA, INDC(NDS)-0833, 2021).", "Spin–orbit coupling is left out, which can move the gradients at and beside Pt and In. In our tests it moved some heavy elements' by next to nothing, and Bi's in Bi₂Se₃ by over half.", "We haven't compared a gradient at Pt with measurement, so the known error doesn't cover it."], "caution": "Some of these results are doubtful; see the notes after them.", "structure": {"cell": {"a": 7.625, "c": 3.759}, "sites": [["Y", "3f", 0.4107, 0, 0], ["Ni", "1a", 0, 0, 0], ["Pt", "2d", "1/3", "2/3", 0.5], ["In", "3g", 0.7532, 0, 0.5]], "relaxed_in": "r²SCAN", "starting_structure": "a calculated one from the Open Quantum Materials Database"}, "values": {"sites": {"Y": {"Vzz_1e21_V_per_m2": 4.28, "asymmetry": 0.2}, "Ni": {"Vzz_1e21_V_per_m2": 3.61, "asymmetry": 0.0, "isotope": "61Ni", "quadrupole_coupling_size_MHz": 14.1, "highest_NQR_line_MHz": 7.07}, "Pt": {"Vzz_1e21_V_per_m2": 36.8, "asymmetry": 0.0, "Vzz_axis": "along c"}, "In": {"Vzz_1e21_V_per_m2": -2.36, "asymmetry": 0.6, "isotope": "115In", "quadrupole_coupling_size_MHz": 44.1, "highest_NQR_line_MHz": 7.13}}}, "ground_state": {"method": "r²SCAN", "program": "our DFT code", "energy_above_hull_meV_per_atom": 0, "magnetic_order": "none"}, "notes_on_the_results": {"notes": ["By Löwdin's projections in our DFT code, Pt's d orbitals hold 9.04 electrons, and dxy + dx²−y² − (dxz + dyz)/2 − dz² is −0.01, with z along the axis of Vzz. These counts move charge from anions to cations, so they compare only between sites with like neighbours, and to about 0.03 electron. A positive imbalance makes Vzz more positive, but uneven p orbitals, which aren't counted, often outweigh it.", "The gradient at Pt is what is left of large parts that cancel.", "The gradient at Ni is less sure than the known error says. In our repeats of gradients over 0.3 × 10²¹ V/m² that passed our other checks, our DFT code's and VASP's sizes differed by over a quarter at 17 of 48 sites of Ni, against 4% of the sites of most other elements.", "At Y, Ni and In, a coarser mesh of k-points may change the gradient by up to a quarter, or by 0.04 × 10²¹ V/m² where it is small."]}, "run_times": {"this_property": ["Our DFT code, r²SCAN single point with electric field gradients (9 atoms, 2,662 k-points): 2.6 min on 4 vCPUs (Intel Xeon).", "Our DFT code, r²SCAN single point with electric field gradients on a coarser k-mesh as a check (9 atoms, 1,377 k-points): 94 s on 4 vCPUs (Intel Xeon).", "Our DFT code, r²SCAN single point (9 atoms, 637 k-points): 36 s on 4 vCPUs (AMD EPYC).", "Together these used 19 vCPU-minutes."]}}